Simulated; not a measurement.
{"formula": "Y4PdIn", "space_group": "F-43m", "property": "Bader charges", "method": {"name": "r²SCAN, with Bader's analysis of an all-electron density by linearised augmented plane waves (LAPW), on the structure that was relaxed by PAW", "program": "The DFT code, after a first analysis in the DFT code", "known_error": "LAPW is used since a first analysis by PAW showed a very flat density between the atoms. There a small change of the density can create, remove or multiply the electrons outside the atoms, and the DFT code warns that even a small error or strain can change an atom's charge by over 1 e. We give no figure for LAPW's own error, and these values are for one functional, one volume and one k-mesh, and for its default basis. A larger basis can still change or remove a faint maximum."}, "notes": ["Sites are numbered by element in the order of the structure's list, and are given only where an element's atoms differ by 0.05 e or more.", "A Bader charge is not an oxidation state: in a salt it's usually smaller, and in an alloy it also counts how the atoms share the space.", "Our own script averages the atoms' charges, and gives any maximum of the density on a bond between two like atoms of a non-metal or metalloid to those atoms.", "Electrons between the atoms, as in an electride, count as an atom's unless the density has a maximum there."], "caution": "The crystal's structure or ground state is in some doubt; see the notes after the results.", "values": {"mean_charges_e": {"Y": 1.16, "Pd": -2.64, "In": -1.81}, "charges_of_unlike_sites_e": {"Y1": 1.43, "Y2": 0.89, "Y3": 1.26}, "mean_basin_volumes_Å3": {"Y": 21.6, "Pd": 36.6, "In": 38.5}, "electrons_outside_the_atoms_per_formula_unit": 0.21}, "structure": {"cell": {"a": 13.792}, "sites": [["Y", "16e", 0.1029, 0.1029, 0.1029], ["Y", "24f", 0.314, 0, 0], ["Y", "24g", 0.5601, 0.25, 0.25], ["Pd", "16e", 0.8941, 0.8941, 0.8941], ["In", "16e", 0.334, 0.334, 0.334]], "relaxed_in": "r²SCAN", "starting_structure": "a calculated one from the Alexandria database"}, "ground_state": {"method": "r²SCAN", "program": "dft", "energy_above_hull_meV_per_atom": 5, "magnetic_order": "ferromagnetic", "kind_of_order_is_decided_in_this_method": false}, "notes_on_the_results": {"notes": ["The density has maxima away from the nuclei, whose 0.21 electrons per formula unit belong to no atom.", "Of those electrons, 0.14 lie in maxima that are faint: on the way to a nearby nucleus the density falls by at most 0.37%. The charges of a formula unit's atoms add up to the electrons outside the atoms, and so depend on them too.", "A run by PAW on the same build, with a cutoff of 700 eV, has 0.20 electrons per formula unit outside the atoms, and the same charges within 0.02 e.", "The LAPW run was spin-polarised, and its cell of 24 atoms ended with an absolute magnetisation of 2.82 μB, for the first analysis's 2.73. Its warning lost_moment compares with the moments that it began with.", "The remaining notes are on the crystal's structure and ground state.", "The magnetic order is undecided, since the lowest states are too close to rank with confidence. DFT often gives a metal weak moments that the real one lacks, so this one's may not be real."]}, "run_times": {"this_property": ["r²SCAN single point with Bader charges (24 atoms, 5×5×5 k-mesh, spin-polarised): 71 s on 16 vCPUs (Intel Xeon).", "r²SCAN all-electron LAPW single point with Bader charges (24 atoms, 5×5×5 k-mesh, spin-polarised): 9.3 min on 16 vCPUs (Intel Xeon).", "r²SCAN single point with Bader charges (24 atoms, 5×5×5 k-mesh, spin-polarised, 700 eV cutoff): 51 s on 16 vCPUs (Intel Xeon).", "Together these used 3.0 vCPU-hours."]}}